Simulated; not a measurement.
{"formula": "RhSF", "space_group": "P2_1/c", "property": "refractive index and optical absorption", "method": {"name": "r²SCAN by independent particles, moved to HSE06's gap, without excitons, local fields, phonons or spin–orbit coupling", "program": "dft"}, "notes": ["The onsets share the error of HSE06's gap. In our tests on 13 compounds of Ru, Rh or Os without moments, to which it gave under 2.3 eV, HSE06's gap was always wider than the measured one, by 0.35 eV on average.", "Coordinates of k are in the reciprocal axes of the conventional cell."], "caution": "Some of these results are doubtful; see the notes after them.", "values": {"refractive_index_at_long_wavelengths": 3.17, "electronic_permittivity": 10.1, "refractive_index_at_589_nm": 4.19, "refractive_index_at_589_nm_by_polarisation": {"at 4° from a": 3.62, "along b": 4.3, "nearly perpendicular to the ab plane": 4.59}, "birefringence_at_long_wavelengths": 0.329, "birefringence_at_589_nm": 0.965, "abbe_number": null, "onset_of_direct_absorption_at_1_per_μm_eV": 1.86, "onset_above_band_gap_eV": 0.27, "onset_of_direct_absorption_at_10_per_μm_eV": 2.14, "direct_absorption_at_589_nm_per_μm": 6.6, "efficiency_of_an_ideal_solar_cell_0.5_μm_thick_by_direct_absorption_percent": 21.4}, "structure": {"cell": {"a": 6.02, "b": 5.179, "c": 5.937, "beta": 110.51}, "sites": [["Rh", "4e", 0.243, 0.0075, 0.2587], ["S", "4e", 0.1416, 0.1117, 0.8667], ["F", "4e", 0.3975, 0.6655, 0.1144]], "relaxed_in": "r²SCAN", "starting_structure": "a calculated one from the Alexandria database"}, "ground_state": {"method": "r²SCAN", "program": "dft", "energy_above_hull_meV_per_atom": 90, "magnetic_order": "none"}, "notes_on_the_results": {"notes": ["The shift to HSE06's gap, of 0.93 eV, is probably set by d or f levels. It would then be false for the other transitions, and this spectrum far from the real one.", "Every transition is moved up by 0.93 eV, which makes the least direct gap 1.80 eV, as in HSE06. The band gap in HSE06 is 1.59 eV, and without phonons nothing is absorbed between the two.", "The transition across r²SCAN's least direct gap, at a point near k = (0.18, 0, 0.23), is weak: its Kane energy 2|p|²/m is 0.03 eV, as a mean over polarisations. The first transition at that point whose mean Kane energy is 1 eV or more lies 2.04 eV higher.", "Some polarisation reaches 1 per μm at 1.83 eV, and at 1.98 eV all of them do, a spread of 0.15 eV. The first polarisation lies at 16° from a and the last perpendicular to the ab plane, 74° apart.", "Up to 9 eV, the mean ε₂, smoothed by 0.1 eV, has peaks of 10 at 2.6 eV, 15 at 4.0 eV, 6.6 at 6.2 eV and 6.1 at 7.1 eV.", "Light of 589 nm lies above the direct gap, so the index there is the real part of a complex one, which we haven't tested and which can change fast with the wavelength. The mean index rises by 0.0304 from 656 to 486 nm, for an Abbe number of 105.3, which doesn't count, since the crystal absorbs at or near those wavelengths.", "Sunlight (AM1.5G) offers 25.9 mA/cm² above the band gap of 1.59 eV, of which a film 500 nm thick on a mirror, with no reflection at its front, absorbs 18.2 by direct transitions. With only the radiative loss of a perfect absorber with that gap, a film's efficiency would be 21.4%. That is as uncertain as the absorption near the edge.", "The shift exceeds the gap that it corrects, so the strength of the absorption near the edge is uncertain.", "The remaining notes are on the crystal's structure and ground state.", "The crystal lies 90 meV per atom above another structure of this formula, one built by analogy with a form of RhSeF, in space group P3m1.", "In our tests on compounds of Rh, Ir, Pd, Pt or Au with oxygen or a halogen, so narrow a gap in r²SCAN was typically 45 to 65% narrower than HSE06's, which may itself be too wide."], "on_the_method": {"known_error": "In our test on pyrite, in which so large a shift was set by d levels, this method put the edge of absorption over 1 eV too high."}}, "run_times": {"this_property": ["HSE06 single point with band energies (12 atoms, 96 k-points, bands at 7 k-points): 29 s on 16 vCPUs (AMD EPYC).", "r²SCAN single point with independent-particle optics (12 atoms, 200 k-points, 100-point k-mesh for the optics, 118 bands, k·p interpolation between the k-points): 78 s on 4 vCPUs (AMD EPYC).", "r²SCAN single point with independent-particle optics (12 atoms, 200 k-points, 1 k-point for the optics, 37 empty bands): 27 s on 4 vCPUs (AMD EPYC).", "Together these used 15 vCPU-minutes."]}}